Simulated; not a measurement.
{"formula": "Ba2MgAu3", "space_group": "Fmmm", "property": "orbital make-up of the electronic states", "method": {"name": "r²SCAN, with Löwdin's projections of the states", "program": "our DFT code", "known_error": "In our tests on 61 crystals, our DFT code and VASP agreed within 0.05 eV on a centre and 1 point on a share nine times in ten, but another choice of orbitals often changes a share by 10 to 60% of itself, and typically moves a centre by 0.1 eV, or by 0.3 for an early metal's d and 0.7 for a metal's p."}, "notes": ["Our DFT code projects the states on free atoms' orbitals, made orthogonal by Löwdin's method, and our own script averages over energy, so counts and shares are approximate.", "A shell's centre is the mean energy of the middle 80% of its filled states, over all its element's atoms, and its marks are the means around their 10% and 90% points. Its count includes its share of the bonds, so a formally empty shell has one too.", "Energies are from the Fermi level, and states are counted down to −12 eV, or −17 for Ba 5p. A shell may have gaps between its marks, so its centre is a mean and needn't be a level. Weight in a distant band can pull a mark far out, and the centre too.", "Densities of states are of both spins, and are converged to about 5%, except beside narrow peaks and in dips. Those at the Fermi level are averaged over about 0.1 eV, so beside a steep edge they take in its tail.", "The empty d shell of Ba is projected on for the shares, and not for the counts.", "The d shell of Ba is wide enough to take in part of the neighbours' states, so its weight at the Fermi level can be too high.", "These states are calculated without spin–orbit coupling, which would split Au 5d and Ba 5p."], "caution": "Some of these results are doubtful; see the notes after them.", "structure": {"cell": {"a": 8.881, "b": 9.633, "c": 16.567}, "sites": [["Ba", "8f", 0.25, 0.25, 0.25], ["Ba", "8g", 0.2394, 0, 0], ["Mg", "8i", 0, 0, 0.3341], ["Au", "8i", 0, 0, 0.1728], ["Au", "16m", 0, 0.2395, 0.4138]], "relaxed_in": "r²SCAN", "starting_structure": "a calculated one from the Alexandria database"}, "values": {"filled_shells": {"Ba 5p": {"electrons_per_atom": 6.0, "centre_eV": -14.16, "lower_mark_eV": -14.3, "upper_mark_eV": -14.0}, "Au 5d": {"electrons_per_atom": 9.8, "centre_eV": -4.61, "lower_mark_eV": -5.5, "upper_mark_eV": -3.7}}, "states_at_the_fermi_level_per_eV_per_atom": 0.7, "mean_states_per_eV_per_atom_in_ranges_from_the_fermi_level": {"−1.5 to 0 eV": 0.3, "−0.3 to 0 eV": 0.51, "0 to 0.3 eV": 0.71, "0 to 1.5 eV": 0.83}, "shares_at_the_fermi_level_percent": {"Ba 5d": 50, "Au 5d": 4, "the rest": 46}, "states_at_the_fermi_level_per_eV_per_atom_of_its_element": {"Ba 5d": 1.05, "Au 5d": 0.051}}, "ground_state": {"method": "r²SCAN", "program": "our DFT code", "energy_above_hull_meV_per_atom": 75, "magnetic_order": "none"}, "notes_on_the_results": {"notes": ["Within 1.5 eV of the Fermi level the density of states, per eV and atom and averaged over about 0.1 eV, is highest (1.16) at +1.15 eV. Within 1.5 eV of the Fermi level it is lowest (0.16) at −0.80 eV.", "The rest of the states lies in shells that aren't named, such as most elements' outer s, or in no orbital, as between the atoms. At the Fermi level it is so large that the named shells are a poor description. Most metals' empty p shells aren't projected on, so their neighbours' counts and shares take in part of that weight."]}, "run_times": {"this_property": ["Our DFT code, r²SCAN single point with density of states, 2 runs (12 atoms, 6×6×6 k-mesh, 11×11×11 k-mesh for the density of states): 33 to 37 s each on 16 vCPUs (AMD EPYC).", "Of these, the runs added for the analysis of the shells (methods run: r²SCAN) used 9.9 vCPU-minutes.", "Of these, the runs added for the analysis of the Fermi level (methods run: r²SCAN) used 8.8 vCPU-minutes.", "A calculation may also rest on runs that weren't added for it."]}}